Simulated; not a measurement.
{"formula": "ZrCo", "space_group": "Cmcm", "property": "altermagnetism and spin splitting", "method": {"name": "r²SCAN", "program": "dft", "known_error": "Its classing of a given order agreed with a second analysis for all 137 antiferromagnets in our tests, so it is as sure as the calculated order and structure."}, "notes": ["The remaining notes are on the crystal's structure and ground state.", "r²SCAN puts the magnetic metals Cr, Fe and Co too low in energy beside many of their compounds, so one that has been made can seem unstable, most of all where that element is among its competing phases.", "r²SCAN can give a metal moments that are too large, or that the real one lacks, and can choose the wrong order."], "values": {"is_altermagnet": false, "largest_spin_moment_within_a_sphere_μB": 0.98}, "structure": {"cell": {"a": 3.256, "b": 9.515, "c": 4.234}, "sites": [["Zr", "4c", 0, 0.1399, 0.25], ["Co", "4c", 0, 0.4159, 0.25]], "relaxed_in": "r²SCAN", "starting_structure": "a guess, made by putting other elements into a known structure and scaling its cell"}, "ground_state": {"method": "r²SCAN", "program": "dft", "energy_above_hull_meV_per_atom": 106, "magnetic_order": "antiferromagnetic"}, "notes_on_the_results": {"notes": ["In the calculated order, spins are parallel out to 3.26 Å, and opposed in all of the Co–Co pairs at 4.14 Å and in none at 4.20 Å. The real crystal's pattern can be another.", "It isn't an altermagnet, since a translation takes one spin's atoms to the other's, which makes the two spins' bands the same at every k-point. None of the orders that were searched is one.", "The remaining notes are on the crystal's structure and ground state.", "The crystal's relaxation began in space group P2_1/m with 4 atoms in the primitive cell, and ended within 0.03 Å of the higher symmetry of space group Cmcm.", "The crystal lies 106 meV per atom above another structure of this formula, a measured one (COD 1524036) in space group Pm-3m."]}}